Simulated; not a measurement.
{"formula": "AgInTe2", "space_group": "I-42d", "property": "orbital make-up of the electronic states", "method": {"name": "r²SCAN+rVV10, with Löwdin's projections of the states", "program": "our DFT code", "known_error": "In our tests on 61 crystals, our DFT code and VASP agreed within 0.05 eV on a centre and 1 point on a share nine times in ten, but another choice of orbitals often changes a share by 10 to 60% of itself, and typically moves a centre by 0.1 eV, or by 0.3 for an early metal's d and 0.7 for a metal's p."}, "notes": ["Our DFT code projects the states on free atoms' orbitals, made orthogonal by Löwdin's method, and our own script averages over energy, so counts and shares are approximate.", "A shell's centre is the mean energy of the middle 80% of its filled states, over all its element's atoms, and its marks are the means around their 10% and 90% points. Its count includes its share of the bonds, so a formally empty shell has one too.", "Energies are from the valence-band top, and states are counted down to −12 eV, or −17 for In 5s, In 5p, Te 5s and Te 5p. A shell may have gaps between its marks, so its centre is a mean and needn't be a level. Weight in a distant band can pull a mark far out, and the centre too.", "The shares of the highest filled and the lowest empty state are means over any states that are degenerate with them. Those within 0.3 eV can differ, since a flatter band nearby can outweigh that state.", "The rest of the states lies in shells that aren't named, such as most elements' outer s, or in no orbital, as between the atoms. Most metals' empty p shells aren't projected on, so their neighbours' counts and shares take in part of that weight.", "These states are calculated without spin–orbit coupling, which would split In 5p and Te 5p.", "The remaining notes are on the crystal's structure and ground state.", "r²SCAN+rVV10 puts Cu's and Ag's filled d levels too high, so such a compound's gap is typically 0.6 to 1.1 eV too narrow, and can close.", "With spin–orbit coupling a gap in r²SCAN+rVV10 is usually too narrow, so it needn't be nearer the real one than the gap without."], "caution": "Some of these results are doubtful; see the notes after them.", "structure": {"cell": {"a": 6.481, "c": 12.74}, "sites": [["Ag", "4a", 0, 0, 0], ["In", "4b", 0, 0, 0.5], ["Te", "8d", 0.2459, 0.25, 0.125]], "relaxed_in": "r²SCAN+rVV10", "starting_structure": "a measured one from the Crystallography Open Database"}, "values": {"filled_shells": {"Ag 4d": {"electrons_per_atom": 9.9, "centre_eV": -3.88, "lower_mark_eV": -4.5, "upper_mark_eV": -2.1}, "In 5s": {"electrons_per_atom": 1.1, "centre_eV": -6.24, "lower_mark_eV": -11.6, "upper_mark_eV": -3.5}, "In 5p": {"electrons_per_atom": 1.7, "centre_eV": null, "lower_mark_eV": null, "upper_mark_eV": -1.6}, "Te 5s": {"electrons_per_atom": 1.7, "centre_eV": -11.25, "lower_mark_eV": -11.8, "upper_mark_eV": -8.0}, "Te 5p": {"electrons_per_atom": 4.5, "centre_eV": -2.65, "lower_mark_eV": -5.2, "upper_mark_eV": -0.7}}, "shares_within_0.3_eV_of_the_valence_band_top_percent": {"Te 5p": 79, "Ag 4d": 16, "In 5p": 2, "Te 5s": 1, "the rest": 3}, "shares_within_0.3_eV_of_the_conduction_band_bottom_percent": {"In 5s": 30, "Te 5p": 26, "Te 5s": 19, "Ag 4d": 2, "the rest": 22}, "shares_of_the_highest_filled_state_percent": {"Te 5p": 82, "Ag 4d": 16, "the rest": 2}, "shares_of_the_lowest_empty_state_percent": {"In 5s": 34, "Te 5s": 24, "Te 5p": 15, "the rest": 27}}, "ground_state": {"method": "r²SCAN+rVV10", "program": "our DFT code", "energy_above_hull_meV_per_atom": 0, "magnetic_order": "none"}, "notes_on_the_results": {"notes": ["Part of In 5p lies far down, among the s bands, which pull its lower mark down to −11.3 eV, and can pull its centre too, which comes out at −4.62 eV, so neither is given as a value.", "At the conduction-band bottom the band is so light that few k-points lie near it, so the shares within 0.3 eV of it may be off by 10 points."]}, "run_times": {"this_property": ["Our DFT code, r²SCAN+rVV10 single point with density of states (8 atoms, 5×5×5 k-mesh, 10×10×10 k-mesh for the density of states): 36 s on 16 vCPUs (Intel Xeon)."]}}